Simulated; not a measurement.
{"formula": "La6Rh4Ag", "space_group": "Cmcm", "property": "orbital make-up of the electronic states", "method": {"name": "r²SCAN, with Löwdin's projections of the states", "program": "our DFT code", "known_error": "In our tests on 61 crystals, our DFT code and VASP agreed within 0.05 eV on a centre and 1 point on a share nine times in ten, but another choice of orbitals often changes a share by 10 to 60% of itself, and typically moves a centre by 0.1 eV, or by 0.3 for an early metal's d and 0.7 for a metal's p."}, "notes": ["Our DFT code projects the states on free atoms' orbitals, made orthogonal by Löwdin's method, and our own script averages over energy, so counts and shares are approximate.", "A shell's centre is the mean energy of the middle 80% of its filled states, over all its element's atoms, and its marks are the means around their 10% and 90% points. Its count includes its share of the bonds, so a formally empty shell has one too.", "Energies are from the Fermi level, and states are counted down to −12 eV, or −17 for La 5d. A shell may have gaps between its marks, so its centre is a mean and needn't be a level. Weight in a distant band can pull a mark far out, and the centre too.", "Densities of states are of both spins, and are converged to about 5%, except beside narrow peaks and in dips. Those at the Fermi level are averaged over about 0.1 eV, so beside a steep edge they take in its tail.", "The rest of the states lies in shells that aren't named, such as most elements' outer s, or in no orbital, as between the atoms. Most metals' empty p shells aren't projected on, so their neighbours' counts and shares take in part of that weight.", "The d shell of La is wide enough to take in part of the neighbours' states, so its weight in the filled states and at the Fermi level can be too high.", "The f shell of La is empty in the free atom, so its count is mixed in from other states, and its weight in the filled states and at the Fermi level depends much on the projection."], "structure": {"cell": {"a": 4.203, "b": 13.851, "c": 21.091}, "sites": [["La", "4a", 0, 0, 0], ["La", "4c", 0, 0.1648, 0.25], ["La", "8f", 0, 0.2678, 0.5847], ["La", "8f", 0, 0.4608, 0.155], ["Rh", "8f", 0, 0.1007, 0.1304], ["Rh", "8f", 0, 0.3634, 0.0451], ["Ag", "4c", 0, 0.8429, 0.25]], "relaxed_in": "r²SCAN", "starting_structure": "a calculated one from the Alexandria database"}, "values": {"filled_shells": {"La 5d": {"electrons_per_atom": 2.1, "centre_eV": -2.07, "lower_mark_eV": -3.4, "upper_mark_eV": -0.3}, "La 4f": {"electrons_per_atom": 0.2, "centre_eV": -2.05, "lower_mark_eV": -3.0, "upper_mark_eV": -0.4}, "Rh 4d": {"electrons_per_atom": 8.4, "centre_eV": -2.52, "lower_mark_eV": -3.2, "upper_mark_eV": -1.9}, "Ag 4d": {"electrons_per_atom": 9.8, "centre_eV": -5.14, "lower_mark_eV": -5.2, "upper_mark_eV": -5.1}}, "states_at_the_fermi_level_per_eV_per_atom": 0.56, "mean_states_per_eV_per_atom_in_ranges_from_the_fermi_level": {"−1.5 to 0 eV": 0.5, "−0.3 to 0 eV": 0.61, "0 to 0.3 eV": 0.6, "0 to 1.5 eV": 1.0}, "shares_at_the_fermi_level_percent": {"La 5d": 61, "Rh 4d": 7, "La 4f": 6, "the rest": 26}, "states_at_the_fermi_level_per_eV_per_atom_of_its_element": {"La 5d": 0.62, "La 4f": 0.06, "Rh 4d": 0.11, "Ag 4d": 0.027}}, "ground_state": {"method": "r²SCAN", "program": "our DFT code", "energy_above_hull_meV_per_atom": 39, "magnetic_order": "none"}, "notes_on_the_results": {"notes": ["Within 1.5 eV of the Fermi level the density of states, per eV and atom and averaged over about 0.1 eV, is highest (1.75) at the upper end of that range. Within 1.5 eV of the Fermi level it is lowest (0.27) at −0.85 eV."]}, "run_times": {"this_property": ["Our DFT code, r²SCAN single point with density of states (22 atoms, 243 k-points, 1,024-point k-mesh for the density of states): 6.6 min on 16 vCPUs (Intel Xeon)."]}}